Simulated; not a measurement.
{"formula": "K3Cu2MnBr9", "space_group": "P-3m1", "property": "magnetic ground state among collinear orders", "method": {"name": "r²SCAN+U+rVV10 (U = 1.7 eV on Mn)", "program": "dft", "known_error": "On oxides and halides with a U in our tests, it told rightly whether a magnet has a net moment or is an antiferromagnet in 158 of 184, missed measured ordered moments by 0.3 μB on average, and gave an order to 10 of 11 that really have none. Its competing phases and elements may have used any of our builds. Put on one zero, their energies agreed within 0.13 meV per atom in nine of ten, but about one magnetic run in fifty ended in another state."}, "notes": ["The moments are spins alone, and a site's is that within a sphere whose radius is about 0.4 of its atom's shortest bond.", "A label such as Br1 counts that element's sites, in the structure's order.", "r²SCAN binds monovalent Cu in halides too weakly against divalent Cu and the metal, by 0.3 to 0.5 eV for each Cu atom in our tests against measurement. So it makes the real CuCl, CuBr and CuI unstable, and halides with less Cu too stable."], "caution": "Some of these results are doubtful; see the notes after them.", "structure": {"cell": {"a": 7.265, "c": 8.91}, "sites": [["K", "1a", 0, 0, 0], ["K", "2d", "1/3", "2/3", 0.3282], ["Cu", "2d", "1/3", "2/3", 0.84], ["Mn", "1b", 0, 0, 0.5], ["Br", "3e", 0.5, 0, 0], ["Br", "6i", 0.1686, 0.8314, 0.669]], "relaxed_in": "r²SCAN+U+rVV10 (U = 1.7 eV on Mn)", "starting_structure": "a calculated one from the Alexandria database"}, "values": {"magnetic_order": "antiferromagnetic", "kind_of_order_is_decided_in_this_method": true, "net_moment_μB_per_formula_unit": 0.0, "site_moments_μB": {"Cu": [0.41, -0.41, 0.25, -0.25], "Mn": [4.32, -4.32], "Br1": [0.1, -0.1, 0.0], "Br2": [0.04, -0.04]}, "list_of_orders": [{"order": "the ground state's order (spins opposed in none of the Mn–Mn pairs at 7.28 Å and half at 8.89 Å)", "energy_meV_per_magnetic_atom": -5.0}, {"order": "parallel spins on Mn with Cu opposed", "energy_meV_per_magnetic_atom": 0}, {"order": "spins opposed in none of the Mn–Mn pairs at 7.28 Å and all at 8.89 Å", "energy_meV_per_magnetic_atom": 39}, {"order": "spins opposed in 2/3 of the Mn–Mn pairs at 7.28 Å and none at 8.89 Å (0.2 μB on Cu)", "energy_meV_per_magnetic_atom": 65}]}, "ground_state": {"method": "r²SCAN+U+rVV10", "program": "dft", "energy_above_hull_meV_per_atom": 45}, "notes_on_the_results": {"notes": ["By their coarse meshes of k-points, the list's energies can be several meV off.", "Spins are parallel out to 7.27 Å, and opposed in half of the Mn–Mn pairs at 8.91 Å and in half at 11.50 Å. The spins form (001) layers 8.9 Å apart, two up and two down. The pairs that Br bridges at over 140° are Cu–Br–Cu at 5.07 Å (180°), half opposed; and Cu–Br–Mn at 5.17 Å (179°), all opposed.", "This is the lowest state found from ten collinear starts. The list's distances and energies, per Mn, are from rougher runs with fewer k-points, on the structure relaxed from parallel spins. With the two compared states relaxed and with the full k-points, this state lies 4.8 meV per Mn below the state whose large Mn spins are parallel. The list leaves out further states, from +84 up.", "In its magnetic order, a distortion shifts atoms by up to 0.02 Å, which is averaged out in the structure that is given.", "The electrons with a U may settle in several states, and this is the lowest that a search found in this cell.", "The ground state's Fermi level lies about 0.8 eV below a gap of about 1.4 eV, with 8 holes between them for every 60 atoms.", "The crystal comes out as a metal with its U, which suits insulators: a U favours moments, and an order of charges or orbitals that would open a gap can be missed."]}}